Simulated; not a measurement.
{"title": "Next cycle's ligand exchange, on β-Si₃N₄(0001) with 6.0 NH₂ and 6.0 NH per nm²: first BCl₃ binds at N–H and loses Cl as HCl; then NH₃ replaces the grafted group's Cl with NH₂, releasing HCl (twice); and in this step SiH₂I₂ binds at the grafted group's N–H and loses I as HI", "sort": "next cycle's ligand exchange", "process": "Steps of this sort occur in a precursor's half-cycle of atomic layer deposition. These molecules and this surface are one of many combinations that were calculated for comparison, and need not be a working process.", "equation": "B–N–H* + SiH₂I₂ → B–N–SiH₂I* + HI", "notation": "A star marks what is bound to the surface. The atoms before a grafted atom count the surface's hydrogens that its ligands have taken, and it may be bonded to more.", "surface": "β-Si₃N₄(0001) with 6.0 NH₂ and 6.0 NH per nm², carrying the product of N–H* + BCl₃ → N–BCl₂* + HCl, and then of N–BCl₂* + NH₃ → N–BCl(NH₂)* + HCl, and then of N–BCl(NH₂)* + NH₃ → N–B(NH₂)₂* + HCl. Its B atom is bonded to one NH of the face's own", "molecules": ["BCl₃, boron trichloride", "NH₃, ammonia", "SiH₂I₂, diiodosilane", "HI, hydrogen iodide"], "series": [{"series": "on β-Si₃N₄(0001) with 6.0 NH₂ and 6.0 NH per nm²: first BCl₃ binds at N–H and loses Cl as HCl; then NH₃ replaces the grafted group's Cl with NH₂, releasing HCl (twice); and in this step SiH₂L₂ binds at the grafted group's N–H and loses L as HL", "what_changes": "the ligand L", "here": "I"}, {"series": "on β-Si₃N₄(0001) with 6.0 NH₂ and 6.0 NH per nm², at a grafted M–NH₂: SiH₂I₂ binds at N–H and loses I as HI", "what_changes": "the hydroxide or amide that is grafted beneath", "here": "B(NH₂)₂"}], "method": {"slab": "The slab was cut from the bulk crystal, with five atomic planes. Its lowest layers are held at the bulk's places, and their cut bonds are capped with H. Its top was annealed with the learned potential PET-MAD-S 1.6, and r²SCAN+rVV10 then chose among several forms. The cell has r²SCAN+rVV10's own lattice constants. The crystal's own narrow channels run straight through the slab, to its held back. For this record DFT relaxed all but the 60 held atoms of the slab's 165 (BSi₄₅N₇₁H₄₈), in a periodic cell of 13.16 by 13.16 Å at 120° (1.50 nm²) that is 27.5 Å high. Any DFT that went into making the slab beforehand, as for its lattice constants, was done in our DFT code, another plane-wave PAW code.", "dft": "Plane-wave PAW DFT in VASP 6.6.1, with a cutoff of 500 eV, the Γ point alone, Gaussian smearing of 0.01 eV and a dipole correction. Each gas is one molecule in a box, at the same cutoff. The PAW datasets are VASP's B_GW, H_GW, I, N_GW_new and Si, whose projectors are applied in real space on slabs. Structures were converged on r²SCAN+rVV10's own forces, to 0.03 eV/Å unless a doubt says otherwise, by our optimiser, in which a learned potential only chooses the next point. Each energy is then a single point from a fresh start, with its total moment held at a whole number. Where a closed shell on a slab had orbitals that polarise easily, or a narrow gap, a start with opposed moments was tried too, and a triplet if that won, if the gap was narrow or, in r²SCAN+rVV10, if one atom had filled and empty levels close together. A molecule with a small gap was tried at other total moments. Other methods began from r²SCAN+rVV10's moments, and on a slab kept an open shell's total. The lowest state is given, and that search can miss a lower one. The values in HSE06-D3(BJ), rev-vdW-DF2 and RPBE are such single points on r²SCAN+rVV10's structures, and not those methods' own minima or saddles. RPBE has no dispersion term, so can put a state that dispersion binds, as it does a large adsorbed molecule, far too high. Short launches in RPBE start each run, seed its spins, and print the charges of r²SCAN+rVV10's orbitals, which they then hold still. Their energies and forces, of which VASP can warn, aren't used.", "search": "Paths were searched with the potential PET-MAD (PET-MAD-S 1.6, learned from r²SCAN without spin), with D3(BJ) added. From 16 choices of reacting atoms it relaxed 288 poses with the bonds half made, tried to climb from 52 of them to saddles, and drove the bonds from 20 other starts, and found 30 paths, repeats included. The choices were of these sorts: at an NH₂ bonded to one B, with that group's own hydrogen; at an NH₂ bonded to one B, with the proton brought to an NH₂ bonded to one B; at an NH₂ bonded to one B, with the proton brought to an NH bonded to one B and one Si; at an NH₂ bonded to one B, with the proton brought to an NH₂ bonded to one Si; at an NH₂ bonded to one B, with the proton brought to an NH bonded to two Si. A second learned potential made 189 further searches for saddles and relaxed 200 poses of the adsorbed gas. The path that is given began as the second potential's proposal. 7 of the lowest paths were then tried in DFT. The record gives one that runs downhill from the gas if there is one, and otherwise the lowest, preferring those without side reactions. Each saddle has a negative curvature in DFT, and was followed down on both sides. A lower path, or another reaction altogether, may exist. Any barrier between the gas and the path's start wasn't searched for in DFT.", "zero_point_terms": "They are harmonic, from the vibrations of 12 atoms at and around the reacting bonds, with all the others held. Each is for r²SCAN+rVV10's own states, and needn't suit a method whose value is between others. DFT's are from central differences of 0.03 Å, which soften the turning of an X–H, so that a free H₂'s or HF's reads up to about 200i cm⁻¹. "}, "known_errors": ["This sort of step missed our check against measurements. Against 4 measured apparent activation energies, of silanes with silica's OH and of water with Al–CH₃, with zero-point terms added, r²SCAN+rVV10 was off by 0.27 eV on average (31% of their mean size), and too low in 2. On the same structures the error was 0.26 eV (30%) in HSE06-D3(BJ), 0.28 eV (33%) in rev-vdW-DF2, 0.48 eV (56%) in RPBE. Of 5 differences over 0.3 eV between those cases, r²SCAN+rVV10 had the right sign in 3, and was off by 0.45 eV (55%) on average. One reference was measured in supercritical CO₂, and one is our slope through two measured rates. No barrier of a metal precursor, or on a nitride, was checked. As a rough test of energies, one molecule's ligand exchanges in r²SCAN+rVV10 released this share of a whole cycle's measured heat, which includes the film's condensation: 72% for Al₂O₃. These checks, and any counts of repeated searches, are from calculations in our DFT code, another code. On our DFT code's structures for 81 cases, VASP's barriers and energies differed from that code's by a mean 0.016 eV in r²SCAN+rVV10 (1.4% of their mean size), by 0.009 eV or less in HSE06-D3(BJ) and RPBE (under 1%), and by 0.031 eV in rev-vdW-DF2 (3%). In the 38 quickest of 64 cases that were repeated whole, r²SCAN+rVV10's values differed by a median 0.013 eV (1%). But three of those searches ended with another path or site, and had values up to fourfold, or 1.5 eV, apart.", "In 97 random steps of this kind, searched with one potential, a second search with twice the tries found a path more than 0.1 eV lower, or one with no barrier, in 16, where barriers averaged 0.9 eV. Three slower ones hadn't ended, and neither search can find a mechanism that wasn't among its routes.", "In our DFT code, a finer k-mesh moved barriers and reaction energies by under 0.01 eV on average (under 1%), and by 0.17 eV at most.", "Energies are electronic ones, extrapolated to no smearing, with no zero-point, thermal or entropy terms and no spin–orbit coupling. They hold for this slab and coverage, and the slab's size wasn't varied for this case."], "doubts": ["Some of these results are doubtful; see the notes after them."], "reacting_bonds": {"site_and_mechanism": "at an NH₂ bonded to one B, with the proton brought to an NH₂ bonded to one B", "bonds_to_form": ["Si166–N163"], "bonds_to_break": ["N163–H164", "Si166–I170"], "pairs_that_the_search_drew_together": ["H164–I170", "H164–N160"]}, "outcome": "One saddle was found on the path. The path's largest rise is from the path's end to the products apart.", "values": [{"quantity": "barrier", "definition": "The energy of the saddle less that of the path's start.", "eV": {"r²SCAN+rVV10": 0.52, "HSE06-D3(BJ)": 0.56, "rev-vdW-DF2": 0.48, "RPBE": 0.18}, "agreement": "The slab's 3 methods with dispersion span 0.08 eV, or 15% of r²SCAN+rVV10's value.", "zero_point_term_to_add_eV": {"r²SCAN+rVV10": -0.19}}, {"quantity": "saddle's energy from the gas", "definition": "The energy of the saddle less that of the reactants apart. It's negative where the saddle lies below the gas's level.", "eV": {"r²SCAN+rVV10": -0.3, "HSE06-D3(BJ)": -0.38, "rev-vdW-DF2": -0.26, "RPBE": 0.42}, "agreement": "The slab's 3 methods with dispersion agree on the sign, and span 0.12 eV, or 40% of r²SCAN+rVV10's value. RPBE, without dispersion, has the opposite sign to r²SCAN+rVV10.", "zero_point_term_to_add_eV": {"r²SCAN+rVV10": -0.1}}, {"quantity": "reverse barrier", "definition": "The energy of the saddle less that of the path's end.", "eV": {"r²SCAN+rVV10": 0.56, "HSE06-D3(BJ)": 0.59, "rev-vdW-DF2": 0.49, "RPBE": 0.35}, "agreement": "The slab's 3 methods with dispersion span 0.10 eV, or 18% of r²SCAN+rVV10's value.", "zero_point_term_to_add_eV": {"r²SCAN+rVV10": -0.18}}, {"quantity": "largest rise", "definition": "Each method's own largest rise from one state to a later one, between the reactants and the products, among the states that it calculated. In r²SCAN+rVV10 it's from the path's end to the products apart.", "eV": {"HSE06-D3(BJ)": 0.95, "rev-vdW-DF2": 0.77, "RPBE": 0.42}, "zero_point_term_to_add_eV": {"r²SCAN+rVV10": -0.2}}, {"quantity": "adsorption energy", "definition": "The energy of the path's start less that of the reactants apart. It's negative where the gas binds. In that state N163–Si166 formed already, though none of the step's bonds has parted. Only places near the reacting sites were searched.", "eV": {"r²SCAN+rVV10": -0.81, "HSE06-D3(BJ)": -0.95, "rev-vdW-DF2": -0.75, "RPBE": 0.24}, "agreement": "The slab's 3 methods with dispersion agree on the sign, and span 0.20 eV, or 25% of r²SCAN+rVV10's value. RPBE, without dispersion, has the opposite sign to r²SCAN+rVV10.", "zero_point_term_to_add_eV": {"r²SCAN+rVV10": 0.09}}, {"quantity": "reaction energy", "definition": "The energy of the products apart less that of the reactants apart. It's negative where the step releases energy. The surface after was relaxed from this path's end, and may not be in its lowest form.", "eV": {"r²SCAN+rVV10": 0.01, "HSE06-D3(BJ)": -0.02, "rev-vdW-DF2": 0.01, "RPBE": 0.36}, "agreement": "The slab's 3 methods with dispersion lie on both sides of zero, and span 0.03 eV.", "zero_point_term_to_add_eV": {"r²SCAN+rVV10": -0.12}}, {"quantity": "reaction energy to the lowest product found", "definition": "The same equation's energy, to the lowest product of a separate search over sites and conformers, which a learned potential proposed and DFT relaxed. No path to that product was calculated. This case's series take this value. Its route or site, before it relaxed: at an NH₂ bonded to one B, with the proton brought to an NH₂ bonded to one Si. In it N142 is bonded to H146, H148 and Si89; N160 is bonded to H162, B159 and Si166; Si166 is bonded to H168, H167, N160 and I170.", "eV": {"r²SCAN+rVV10": -0.04, "HSE06-D3(BJ)": -0.06, "rev-vdW-DF2": -0.02, "RPBE": 0.33}, "agreement": "The slab's 3 methods with dispersion agree on the sign, and span 0.04 eV. RPBE, without dispersion, has the opposite sign to r²SCAN+rVV10."}, {"quantity": "reaction energy before anything leaves", "definition": "The energy of the path's end less that of the reactants apart. At the path's end the acid is a salt, with its proton on N160, 2.3 Å from the halide.", "eV": {"r²SCAN+rVV10": -0.86, "HSE06-D3(BJ)": -0.98, "rev-vdW-DF2": -0.76, "RPBE": 0.07}, "agreement": "The slab's 3 methods with dispersion agree on the sign, and span 0.22 eV, or 26% of r²SCAN+rVV10's value. RPBE, without dispersion, has the opposite sign to r²SCAN+rVV10.", "zero_point_term_to_add_eV": {"r²SCAN+rVV10": 0.08}}, {"quantity": "desorption energy of what leaves", "definition": "The energy of the products apart less that of the path's end. It includes the surface's relaxation afterwards, and no barrier to it was searched for. At the path's end the acid is a salt, with its proton on N160, 2.3 Å from the halide.", "eV": {"HSE06-D3(BJ)": 0.95, "rev-vdW-DF2": 0.77, "RPBE": 0.29}, "zero_point_term_to_add_eV": {"r²SCAN+rVV10": -0.2}}], "rate_constants": {"about": "log₁₀ of rates in s⁻¹ over one saddle at one site, by harmonic transition-state theory. Each takes its method's energies, and r²SCAN+rVV10's quantum vibrations of the atoms that the zero-point terms cover, with those under 50 cm⁻¹ raised to that. The spread is that of the methods with dispersion. It isn't the whole error, since tunnelling, other paths, anharmonic motion and the other atoms' entropy are left out. None is given where a barrier is too low for the theory, or from a molecule that the method binds by under 3kT. They haven't been checked against measurements, and aren't rates of growth or etching.", "tables": [{"of": "From the gas over the saddle. It's for a free site and an ideal gas at 1 Torr, and holds while adsorbed molecules mostly desorb again. None is given where they would mostly fill the site. The products lie above this saddle, so the whole step can be far slower.", "rates": [{"celsius": 100, "log10_per_second": {"r²SCAN+rVV10": null, "HSE06-D3(BJ)": null, "rev-vdW-DF2": 4.4, "RPBE": -4.8}}, {"celsius": 200, "log10_per_second": {"r²SCAN+rVV10": 3.9, "HSE06-D3(BJ)": null, "rev-vdW-DF2": 3.6, "RPBE": -3.7}}, {"celsius": 300, "log10_per_second": {"r²SCAN+rVV10": 3.3, "HSE06-D3(BJ)": 4.1, "rev-vdW-DF2": 3.1, "RPBE": -3.0}, "spread_in_decades": 1.0}, {"celsius": 400, "log10_per_second": {"r²SCAN+rVV10": 2.9, "HSE06-D3(BJ)": 3.6, "rev-vdW-DF2": 2.7, "RPBE": -2.4}, "spread_in_decades": 0.9}]}, {"of": "From the path's start over the saddle. The molecule can desorb instead, so this doesn't rank gases by how readily they react. The products lie above this saddle, so the whole step can be far slower.", "rates": [{"celsius": 100, "log10_per_second": {"r²SCAN+rVV10": 9.3, "HSE06-D3(BJ)": 8.7, "rev-vdW-DF2": 9.8, "RPBE": null}, "spread_in_decades": 1.1}, {"celsius": 200, "log10_per_second": {"r²SCAN+rVV10": 10.4, "HSE06-D3(BJ)": 9.9, "rev-vdW-DF2": 10.8, "RPBE": null}, "spread_in_decades": 0.9}, {"celsius": 300, "log10_per_second": {"r²SCAN+rVV10": 11.2, "HSE06-D3(BJ)": 10.8, "rev-vdW-DF2": 11.5, "RPBE": null}, "spread_in_decades": 0.7}, {"celsius": 400, "log10_per_second": {"r²SCAN+rVV10": 11.7, "HSE06-D3(BJ)": 11.4, "rev-vdW-DF2": 12.0, "RPBE": null}, "spread_in_decades": 0.6}]}, {"of": "Backwards from the path's end over the saddle. The molecule can desorb instead, so this doesn't rank gases by how readily they react.", "rates": [{"celsius": 100, "log10_per_second": {"r²SCAN+rVV10": 8.2, "HSE06-D3(BJ)": 7.8, "rev-vdW-DF2": 9.2, "RPBE": null}, "spread_in_decades": 1.4}, {"celsius": 200, "log10_per_second": {"r²SCAN+rVV10": 9.5, "HSE06-D3(BJ)": 9.2, "rev-vdW-DF2": 10.3, "RPBE": null}, "spread_in_decades": 1.1}, {"celsius": 300, "log10_per_second": {"r²SCAN+rVV10": 10.3, "HSE06-D3(BJ)": 10.1, "rev-vdW-DF2": 11.0, "RPBE": null}, "spread_in_decades": 0.9}, {"celsius": 400, "log10_per_second": {"r²SCAN+rVV10": 11.0, "HSE06-D3(BJ)": 10.8, "rev-vdW-DF2": 11.5, "RPBE": null}, "spread_in_decades": 0.7}]}]}, "notes": ["HSE06-D3(BJ)'s exact exchange is on VASP's coarser grid (PRECFOCK = Fast). "], "states": {"about": "All of these are r²SCAN+rVV10's, unless a key names another method. An atom's number is its place in the cell, and a bonded neighbour is any atom within about 1.3 times the sum of the covalent radii, which at a saddle can be a mere contact. Energies count from the surface before the step, with any arriving gas far away. An imaginary wavenumber is from DFT's curvature along a direction that the optimiser's model gave, so its size is roughly a lower limit. Stiff vibrations are the harmonic ones above 1300 cm⁻¹, of the atoms around the reacting bonds alone. A slab's gap and edges are those of the whole thin slab at its k-points, surface states and underside included, so they aren't the material's own. Where a molecule has no bound empty level, its LUMO is a state of its box. The dipole is the whole cell's, and is positive where its positive end is on top. Bader's charges are from VASP's smooth valence density, in basins that critic2 found, and in tests lay up to 0.23 e from those of our DFT code (about 6% of Si's, and 10% of H's). ", "in_order": [{"state": "the surface before the step", "is": "a minimum", "lengths_Å": {"N163–H164": 1.01, "H164–N160": 2.71}, "stiff_vibrations_per_cm": [1303, 1338, 1579, 1625, 3557, 3582, 3678, 3680], "bonded_neighbours_Å": {"N160": "H161 1.00, H162 1.01, B159 1.43", "N163": "H164 1.01, H165 1.01, B159 1.43", "H164": "N163 1.01"}, "bader_charges_e": {"N160": -1.67, "N163": -1.65, "H164": 0.44}, "gap_eV": {"r²SCAN+rVV10": 3.73, "HSE06-D3(BJ)": 4.17}, "band_edges_from_the_vacuum_eV": {"r²SCAN+rVV10": {"highest_filled": -4.3, "lowest_empty": -0.56}, "HSE06-D3(BJ)": {"highest_filled": -4.92, "lowest_empty": -0.75}}, "dipole_e_Å": 0.71}, {"state": "the arriving gas", "is": "a molecule of SiH₂I₂", "lengths_Å": {"Si166–I170": 2.43}, "stiff_vibrations_per_cm": [2241, 2260], "bonded_neighbours_Å": {"Si166": "H167 1.48, H168 1.48, I170 2.43, I169 2.43", "I170": "Si166 2.43"}, "bader_charges_e": {"Si166": 2.34, "I170": -0.56}, "homo_lumo_gap_eV": {"r²SCAN+rVV10": 4.9, "HSE06-D3(BJ)": 5.48}}, {"state": "the path's start", "is": "a minimum", "energy_eV": -0.81, "lengths_Å": {"Si166–N163": 1.85, "N163–H164": 1.04, "Si166–I170": 2.73, "H164–I170": 2.97, "H164–N160": 2.86}, "bonded_neighbours_Å": {"N160": "H162 1.01, H161 1.01, B159 1.39", "N163": "H165 1.03, H164 1.04, B159 1.58, Si166 1.85", "H164": "N163 1.04", "Si166": "H168 1.46, H167 1.46, N163 1.85, I169 2.70, I170 2.73", "I170": "Si166 2.73"}, "bader_charges_e": {"N160": -1.69, "N163": -1.78, "H164": 0.51, "Si166": 2.45, "I170": -0.63, "sum over the atoms from the gas": -0.01}, "gap_eV": {"r²SCAN+rVV10": 4.09, "HSE06-D3(BJ)": 4.74}, "dipole_e_Å": -0.36}, {"state": "the saddle", "is": "a saddle", "energy_eV": -0.3, "lengths_Å": {"Si166–N163": 1.7, "N163–H164": 2.76, "Si166–I170": 4.29, "H164–I170": 1.62, "H164–N160": 2.61}, "angles_deg": {"H164–N163–Si166": 96, "I170–Si166–N163": 74}, "stiff_vibrations_per_cm": [1372, 1611, 2236, 2249, 2250, 3446, 3561, 3660], "bonded_neighbours_Å": {"N160": "H161 1.01, H162 1.01, B159 1.42", "N163": "H165 1.02, B159 1.47, Si166 1.70", "H164": "I170 1.62", "Si166": "H167 1.48, H168 1.48, N163 1.70, I169 2.49", "I170": "H164 1.62"}, "bader_charges_e": {"N160": -1.65, "N163": -1.96, "H164": -0.01, "Si166": 2.63, "I170": 0.01}, "gap_eV": {"r²SCAN+rVV10": 3.24, "HSE06-D3(BJ)": 4.05}, "dipole_e_Å": 0.33}, {"state": "the path's end", "is": "a minimum", "energy_eV": -0.86, "lengths_Å": {"Si166–N163": 1.73, "N163–H164": 2.73, "Si166–I170": 3.64, "H164–I170": 2.27, "H164–N160": 1.08}, "bonded_neighbours_Å": {"N160": "H161 1.02, H162 1.03, H164 1.08, B159 1.54", "N163": "H165 1.02, B159 1.41, Si166 1.73", "H164": "N160 1.08", "Si166": "H167 1.47, H168 1.47, N163 1.73, I169 2.50", "I170": "none"}, "bader_charges_e": {"N160": -1.53, "N163": -1.98, "H164": 0.49, "Si166": 2.61, "I170": -0.71}, "gap_eV": {"r²SCAN+rVV10": 3.99, "HSE06-D3(BJ)": 4.48}, "dipole_e_Å": -0.33}, {"state": "the surface after the step", "is": "a minimum", "lengths_Å": {"Si166–N163": 1.69}, "stiff_vibrations_per_cm": [1301, 1372, 1606, 2226, 2244, 3434, 3576, 3678], "bonded_neighbours_Å": {"N160": "H161 1.01, H162 1.01, B159 1.42", "N163": "H165 1.02, B159 1.47, Si166 1.69", "Si166": "H168 1.48, H167 1.48, N163 1.69, I169 2.49"}, "bader_charges_e": {"N160": -1.66, "N163": -1.97, "Si166": 2.63}, "gap_eV": {"r²SCAN+rVV10": 3.62, "HSE06-D3(BJ)": 4.27}, "band_edges_from_the_vacuum_eV": {"r²SCAN+rVV10": {"highest_filled": -4.68, "lowest_empty": -1.06}, "HSE06-D3(BJ)": {"highest_filled": -5.31, "lowest_empty": -1.03}}, "dipole_e_Å": 0.39}, {"state": "the leaving gas", "is": "a molecule of HI", "lengths_Å": {"H164–I170": 1.61}, "stiff_vibrations_per_cm": [2342], "bonded_neighbours_Å": {"H164": "I170 1.61", "I170": "H164 1.61"}, "bader_charges_e": {"H164": -0.04, "I170": 0.04}, "homo_lumo_gap_eV": {"r²SCAN+rVV10": 5.61, "HSE06-D3(BJ)": 6.2}}]}, "structures": {"about": "Positions in Å of the reacting groups and the atoms that hold them, with the vacuum along +z. The slab is periodic in its plane, so two bonded atoms may be printed a cell apart. The minima and saddles are r²SCAN+rVV10's.", "the path's start": "B159 2.83 9.08 15.52; N160 2.85 10.23 16.31; H161 3.54 10.40 17.04; H162 2.18 10.96 16.16; N163 3.89 7.98 15.90; H164 4.81 8.29 15.53; H165 3.68 7.10 15.41; Si166 4.13 7.56 17.69; H167 5.17 6.56 17.91; H168 3.30 8.27 18.66; I169 2.25 5.64 17.52; I170 6.00 9.54 17.94", "the saddle": "B159 2.54 9.06 15.68; N160 2.33 10.25 16.44; H161 2.61 10.34 17.40; H162 1.58 10.86 16.18; N163 3.41 8.01 16.22; H164 4.93 10.27 16.65; H165 3.75 7.36 15.51; Si166 3.56 7.40 17.80; H167 4.94 7.02 18.15; H168 2.99 8.36 18.77; I169 2.29 5.27 18.06; I170 6.06 10.88 17.64", "the path's end": "B159 2.61 8.91 15.56; N160 2.60 10.30 16.24; H161 1.92 10.35 17.00; H162 2.34 10.99 15.53; N163 3.34 7.86 16.16; H164 3.56 10.54 16.66; H165 3.41 7.04 15.56; Si166 4.05 7.59 17.71; H167 5.51 7.44 17.68; H168 3.53 8.54 18.70; I169 3.23 5.32 18.35; I170 5.68 10.83 17.42"}, "notes_on_the_results": {"doubts": ["At the saddle none of the step's own bonds is clearly forming or breaking: each is either well beyond a bond's length or little changed by the unstable mode, in which H164 moves most. So it's either a very loose saddle or that of another motion on the way, such as a group's turning. Values that rest on it are this path's, and a better path may lie lower."]}, "run_times": ["search for the lowest product with the learned potential PET-MAD and D3(BJ), 4 runs (163 to 170 atoms): 498 to 928 s each on 16 vCPUs (AMD EPYC, Intel Xeon).", "first guesses at the step's saddles with the learned potential PET-MAD and D3(BJ), 4 runs (163 to 170 atoms): 565 to 947 s each on 16 vCPUs (AMD EPYC, Intel Xeon).", "relaxations with a learned potential, and not DFT, 5 runs (161 to 170 atoms): 33 to 55 s each on one shared H100.", "checks of the proposed structures with the learned potential PET-MAD and D3(BJ), 5 runs (163 to 170 atoms): 48 to 987 s each on 8 vCPUs (AMD EPYC, Intel Xeon).", "r²SCAN+rVV10 relaxation in VASP, with the learned potential PET-MAD choosing the steps, 24 runs (159 to 170 atoms): 307 to 1,555 s each on 32 vCPUs (AMD EPYC, Intel Xeon).", "r²SCAN+rVV10 single point in VASP, after a rough start in RPBE, 27 runs (159 to 170 atoms): 250 to 530 s each on 32 vCPUs (AMD EPYC, Intel Xeon).", "r²SCAN+rVV10 relaxation of a molecule in VASP, with the learned potential PET-MAD choosing the steps, 4 runs (2 to 5 atoms): 60 to 182 s each on 8 vCPUs (AMD EPYC, Intel Xeon).", "r²SCAN+rVV10 single point of a molecule in VASP, after a rough start in RPBE, 4 runs (2 to 5 atoms): 77 to 136 s each on 8 vCPUs (AMD EPYC, Intel Xeon).", "search for the step's paths with the learned potential PET-MAD and D3(BJ) (170 atoms): 14,173 s on 16 vCPUs (AMD EPYC).", "searches for saddles and their ends with a learned potential, and not DFT, 3 runs (170 atoms): 24 to 249 s each on one shared H100.", "turning groups about their bonds, with no energies: 6 s on 4 vCPUs (Intel Xeon).", "r²SCAN+rVV10 search for saddles and their ends in VASP, with the learned potential PET-MAD choosing the steps (170 atoms): 18,582 s on 32 vCPUs (Intel Xeon).", "rev-vdW-DF2 single point in VASP, after a rough start in RPBE, 6 runs (165 to 170 atoms): 254 to 729 s each on 16 vCPUs (AMD EPYC).", "RPBE single point in VASP, after a rough start in RPBE, 6 runs (165 to 170 atoms): 169 to 579 s each on 16 vCPUs (AMD EPYC, Intel Xeon).", "HSE06-D3(BJ) single point in VASP, after a rough start in RPBE, 6 runs (165 to 170 atoms): 443 to 629 s each on 32 vCPUs (AMD EPYC, Intel Xeon).", "rev-vdW-DF2 single point of a molecule in VASP, after a rough start in RPBE, 2 runs (2 to 5 atoms): 30 to 62 s each on 8 vCPUs (AMD EPYC, Intel Xeon).", "RPBE single point of a molecule in VASP, after a rough start in RPBE, 2 runs (2 to 5 atoms): 12 to 41 s each on 8 vCPUs (AMD EPYC, Intel Xeon).", "HSE06-D3(BJ) single point of a molecule in VASP, after a rough start in RPBE, 2 runs (2 to 5 atoms): 18 to 32 s each on 8 vCPUs (Intel Xeon).", "r²SCAN+rVV10 force constants by finite differences in VASP, 5 runs (165 to 170 atoms): 4,573 to 8,084 s each on 32 vCPUs (AMD EPYC).", "r²SCAN+rVV10 force constants by finite differences in VASP, 2 runs (2 to 5 atoms): 261 to 1,104 s each on 8 vCPUs (AMD EPYC, Intel Xeon)."]}